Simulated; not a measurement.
{"formula": "La5Ge2Te", "space_group": "I4/mcm", "property": "a calculation that gave no result", "of": {"calculation": "Bader's analysis"}, "method": {"name": "Bader's analysis, for the crystal as relaxed in r²SCAN", "program": "dft"}, "notes": ["The remaining notes are on the crystal's structure and ground state.", "r²SCAN can give a metal moments that are too large, or that the real one lacks, and can choose the wrong order."], "caution": "The crystal's structure or ground state is in some doubt; see the notes after the results.", "structure": {"cell": {"a": 8.337, "c": 14.279}, "sites": [["La", "4c", 0, 0, 0], ["La", "16l", 0.1527, 0.6527, 0.1397], ["Ge", "8h", 0.3493, 0.8493, 0], ["Te", "4a", 0, 0, 0.25]], "relaxed_in": "r²SCAN", "starting_structure": "a calculated one from the Alexandria database"}, "ground_state": {"method": "r²SCAN", "program": "dft", "energy_above_hull_meV_per_atom": 66, "magnetic_order": "ferromagnetic", "kind_of_order_is_decided_in_this_method": false}, "notes_on_the_results": {"notes": ["The DFT code has no result, since this run didn't finish.", "The remaining notes are on the crystal's structure and ground state.", "A distortion to a lower symmetry shifts atoms by up to 0.04 Å, which is averaged out in the structure that is given."]}, "run_times": {"this_calculation": ["r²SCAN single point with Bader charges, with its SCF unconverged, 2 runs (64 atoms, 64 k-points, spin-polarised): 30 to 56 min each on 32 vCPUs (AMD EPYC).", "r²SCAN single point with Bader charges, out of memory (64 atoms, 64 k-points, spin-polarised): 3 s on 32 vCPUs (AMD EPYC).", "Together these used 46 vCPU-hours."]}}